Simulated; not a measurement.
{"formula": "K2BaThTe4", "space_group": "P2/m", "property": "electric field gradients and quadrupole couplings", "method": {"name": "r²SCAN+rVV10", "program": "dft", "known_error": "In our tests on 74 crystals, 83 quadrupole couplings of various elements lay typically 10% from the measured ones, and within 25% four times in five, though small ones can be far off."}, "notes": ["The gradients are for atoms at rest. Vzz is the tensor's principal value of largest size. A coupling is the size of eQVzz/h, for the isotope's tabulated quadrupole moment Q (Stone, IAEA, INDC(NDS)-0833, 2021). A site's number counts its element's sites in the structure's order.", "Spin–orbit coupling is left out, which can move the gradients at and beside Th and Te. In our tests it moved some heavy elements' by next to nothing, and Bi's in Bi₂Se₃ by over half.", "We haven't compared a gradient at Th with measurement, so the known error doesn't cover it.", "The remaining notes are on the crystal's structure and ground state.", "The gap in r²SCAN+rVV10 is typically 20 to 30% too narrow, by our tests.", "With spin–orbit coupling a gap in r²SCAN+rVV10 is usually too narrow, so it needn't be nearer the real one than the gap without."], "caution": "Some of these results are doubtful; see the notes after them.", "values": {"sites": {"K1": {"Vzz_1e21_V_per_m2": 0.43, "asymmetry": 0.48, "Vzz_axis": "along b", "isotope": "39K", "quadrupole_coupling_size_MHz": 0.629, "highest_NQR_line_MHz": 0.326}, "K2": {"Vzz_1e21_V_per_m2": -0.68, "asymmetry": 0.92, "Vzz_axis": "at 52° to its shortest bond (to Te)", "isotope": "39K", "quadrupole_coupling_size_MHz": 0.984, "highest_NQR_line_MHz": 0.557}, "Ba": {"Vzz_1e21_V_per_m2": 4.31, "asymmetry": 0.85, "isotope": "137Ba", "quadrupole_coupling_size_MHz": 24.6, "highest_NQR_line_MHz": 13.7}, "Th": {"Vzz_1e21_V_per_m2": -15.8, "asymmetry": 0.61, "isotope": "229Th", "quadrupole_coupling_size_MHz": 1186, "highest_NQR_line_MHz": 335}, "Te1": {"Vzz_1e21_V_per_m2": 4.53, "asymmetry": 0.96}, "Te2": {"Vzz_1e21_V_per_m2": -9.4, "asymmetry": 0.29}}}, "structure": {"cell": {"a": 8.385, "b": 4.743, "c": 8.489, "beta": 108.45}, "sites": [["K", "1a", 0, 0, 0], ["K", "1e", 0.5, 0.5, 0], ["Ba", "1f", 0, 0.5, 0.5], ["Th", "1g", 0.5, 0, 0.5], ["Te", "2m", 0.271, 0, 0.7258], ["Te", "2n", 0.2824, 0.5, 0.2815]], "relaxed_in": "r²SCAN+rVV10", "starting_structure": "a calculated one from the Alexandria database"}, "ground_state": {"method": "r²SCAN+rVV10", "program": "dft", "energy_above_hull_meV_per_atom": 26, "magnetic_order": "none"}, "notes_on_the_results": {"notes": ["Where the asymmetry is near 1, Vzz's sign and axis say little."]}, "run_times": {"this_property": ["r²SCAN+rVV10 single point with electric field gradients (8 atoms, 120 k-points): 34 s on 4 vCPUs (Intel Xeon)."]}}